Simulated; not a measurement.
{"formula": "Y4NiPd3", "space_group": "Pm", "property": "electric field gradients and quadrupole couplings", "method": {"name": "r²SCAN", "program": "our DFT code", "known_error": "In our tests on 74 crystals, 83 quadrupole couplings of various elements lay typically 10% from the measured ones, and within 25% four times in five, though small ones can be far off."}, "notes": ["The gradients are for atoms at rest. Vzz is the tensor's principal value of largest size. A coupling is the size of eQVzz/h, for the isotope's tabulated quadrupole moment Q (Stone, IAEA, INDC(NDS)-0833, 2021). A site's number counts its element's sites in the structure's order.", "The gradient at Ni is less sure than the known error says. In our repeats of gradients over 0.3 × 10²¹ V/m² that passed our other checks, our DFT code's and VASP's sizes differed by over a quarter at 17 of 48 sites of Ni and 12 of 44 of Ir, against 4% of all others."], "caution": "Some of these results are doubtful; see the notes after them.", "values": {"sites": {"Y1": {"Vzz_1e21_V_per_m2": 4.67, "asymmetry": 0.55}, "Y2": {"Vzz_1e21_V_per_m2": 3.89, "asymmetry": 0.8}, "Y3": {"Vzz_1e21_V_per_m2": -4.16, "asymmetry": 0.98}, "Y4": {"Vzz_1e21_V_per_m2": 4.58, "asymmetry": 0.66}, "Ni": {"Vzz_1e21_V_per_m2": -3.31, "asymmetry": 0.47, "Vzz_axis": "along b", "isotope": "61Ni", "quadrupole_coupling_size_MHz": 13.0, "highest_NQR_line_MHz": 6.72}, "Pd1": {"Vzz_1e21_V_per_m2": -5.92, "asymmetry": 0.31, "isotope": "105Pd", "quadrupole_coupling_size_MHz": 94.5, "highest_NQR_line_MHz": 27.8}, "Pd2": {"Vzz_1e21_V_per_m2": -6.18, "asymmetry": 0.62, "isotope": "105Pd", "quadrupole_coupling_size_MHz": 98.6, "highest_NQR_line_MHz": 27.8}, "Pd3": {"Vzz_1e21_V_per_m2": -9.8, "asymmetry": 0.34, "isotope": "105Pd", "quadrupole_coupling_size_MHz": 156, "highest_NQR_line_MHz": 45.9}}}, "structure": {"cell": {"a": 5.511, "b": 4.501, "c": 7.009, "beta": 90.49}, "sites": [["Y", "1a", 0, 0, 0], ["Y", "1a", 0.2241, 0, 0.5065], ["Y", "1b", 0.5058, 0.5, 0.1309], ["Y", "1b", 0.7191, 0.5, 0.6431], ["Ni", "1a", 0.5043, 0, 0.8578], ["Pd", "1a", 0.7116, 0, 0.3634], ["Pd", "1b", 0.0148, 0.5, 0.2805], ["Pd", "1b", 0.2215, 0.5, 0.7827]], "relaxed_in": "r²SCAN", "starting_structure": "a calculated one from the Open Quantum Materials Database"}, "ground_state": {"method": "r²SCAN", "program": "our DFT code", "energy_above_hull_meV_per_atom": 11, "magnetic_order": "none"}, "notes_on_the_results": {"notes": ["By Löwdin's projections, Ni's d orbitals hold 8.92 electrons, and dxy + dx²−y² − (dxz + dyz)/2 − dz² is +0.03, with z along the axis of Vzz. These counts move charge from anions to cations, so they compare only between sites with like neighbours, and to about 0.03 electron. A positive imbalance makes Vzz more positive, but uneven p orbitals, which aren't counted, often outweigh it.", "The gradient at Pd1, Pd2 and Pd3 is what is left of large parts that cancel. In our repeats of gradients over 0.3 × 10²¹ V/m² that passed our other checks, our DFT code's and VASP's sizes differed by over a quarter at 3 of 36 sites of Pd and 12 of 55 of Pt.", "At Y1, Y2, Y3, Y4, Pd1, Pd2 and Pd3, a coarser mesh of k-points may change the gradient by up to a quarter, or by 0.04 × 10²¹ V/m² where it is small.", "Where the asymmetry is near 1, Vzz's sign and axis say little."]}, "run_times": {"this_property": ["Our DFT code, r²SCAN single point with electric field gradients, 2 runs (8 atoms): 40 s (1,078 k-points) and 66 s (2,160 k-points) on 16 vCPUs (AMD EPYC).", "Our DFT code, r²SCAN single point (8 atoms, 540 k-points): 25 s on 16 vCPUs (AMD EPYC).", "Together these used 35 vCPU-minutes."]}}